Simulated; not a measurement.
{"material": "amorphous Zr₀.₆La₀.₄O₁.₈ on 4H-SiC", "family": "amorphous insulators on GaN and silicon carbide", "design": {"channel": "4H-SiC", "host": "Zr", "guest": "La", "share": 0.4, "nitrogen": 0}, "what": "one periodic stack of amorphous Zr₀.₆La₀.₄O₁.₈ and 4H-SiC(0001), with two interfaces", "formula": "La12Zr18C120H24O66Si120", "method": "Quenched from the melt with the learned potential PET-MAD, and partly relaxed in r²SCAN with the channel's inner planes held. The barriers use this stack's line-up, HSE06 edges for the channel, and dielectric-dependent PBE0 edges for the vibrating glass. The channel is two mirrored halves, whose backs are capped with hydrogen and face each other across a gap.", "check_against_measurements": {"summary": "Barriers for holes were compared with 18 photoemission values from three groups, mostly of simple oxides on GaN. A change of insulator within one group's values was 0.63 eV off, against 1.03 eV for predicting no change, but among the metal oxides alone it was hardly better than predicting no change. Barriers for electrons failed the same check (1.6 eV off, no better than no change), and oxynitrides, the interface's own dipole and the other properties are unchecked.", "properties": {"barrier for holes": {"bar": "missed, with an error in a change of 0.63 eV, where 0.5 was allowed and predicting no change gives 1.03", "least_change_taken_as_resolved": "0.65 eV"}}, "failed": {"barrier for electrons": "an error in a change of 1.63 eV, against a bar of 0.50 and 1.60 for predicting no change"}}, "known_limit": "Against 12 measured cases on GaN and SiC, ten of this method's conduction edges were within about 0.8 eV, as often high as low. MgO's was about 3 eV too low, and that of an oxide of Al and Ti 1.5 eV too high. So a change in the barrier for electrons between insulators was no better than predicting none.", "caveats": ["By our own rule, a cell is partly crystallised if its cations' strongest Bragg peak is over half a perfect crystal's. Glassy ones have 0.15 to 0.4 of it, and some lie between.", "The hybrid's gaps of these glasses can miss those of real films by about 2 eV either way. Silica's is 9.9 eV against a measured 8.9 (Afanas'ev and Stesmans, 2000), and MgO's barriers on GaN are 2.3 eV for holes and 0.1 for electrons, against a measured 1.2 and 2.8 (Supardan and colleagues, 2019)."], "quench_ps": 13.8, "partly_crystallised": false, "strongest_bragg_peak_of_the_cations": 0.242, "barriers_ev": {"electrons": 0.419, "holes": 1.977}, "r2scan_gap_at_one_k_point_ev": 2.729, "largest_force_left_ev_angstrom": 0.059, "structure_from_learned_potential": {"lattice_angstrom": [[9.228, 5.328, 0.0], [-9.228, 5.328, 0.0], [0.0, 0.0, 44.046]], "sites_fractional": [["Si", 0.9977, 0.5108, 0.6232], ["Si", 0.1705, 0.8386, 0.6215], ["Si", 0.9968, 0.9943, 0.6211], ["Si", 0.1625, 0.3331, 0.6232], ["Si", 0.3335, 0.6689, 0.6229], ["Si", 0.3307, 0.1688, 0.6225], ["Si", 0.498, 0.5001, 0.6222], ["Si", 0.6647, 0.8343, 0.6212], ["Si", 0.5014, 0.0023, 0.6227], ["Si", 0.665, 0.3336, 0.6233], ["Si", 0.825, 0.6641, 0.6201], ["Si", 0.833, 0.1666, 0.6232], ["C", 0.1675, 0.6699, 0.608], ["C", 0.3355, 0.004, 0.6082], ["C", 0.1619, 0.1662, 0.6083], ["C", 0.3299, 0.4988, 0.609], ["C", 0.4989, 0.8347, 0.608], ["C", 0.4988, 0.3342, 0.6081], ["C", 0.6623, 0.6676, 0.607], ["C", 0.8329, 0.0005, 0.6079], ["C", 0.668, 0.168, 0.6086], ["C", 0.8298, 0.5003, 0.6078], ["C", 0.998, 0.8299, 0.6076], ["C", 0.9978, 0.3385, 0.6101], ["Si", 0.1669, 0.6672, 0.5651], ["Si", 0.3342, 0.0007, 0.5652], ["Si", 0.166, 0.167, 0.5652], ["Si", 0.3324, 0.4994, 0.5655], ["Si", 0.4995, 0.8336, 0.5651], ["Si", 0.4999, 0.3334, 0.5653], ["Si", 0.6657, 0.6667, 0.5645], ["Si", 0.8331, 0.0002, 0.5649], ["Si", 0.667, 0.167, 0.5654], ["Si", 0.8327, 0.4996, 0.5649], ["Si", 0.9997, 0.8326, 0.5647], ["Si", 0.9994, 0.3345, 0.5658], ["C", 0.1667, 0.5, 0.5508], ["C", 0.3333, 0.8333, 0.5508], ["C", 0.1667, 1.0, 0.5508], ["C", 0.3333, 0.3333, 0.5508], ["C", 0.5, 0.6667, 0.5508], ["C", 0.5, 0.1667, 0.5508], ["C", 0.6667, 0.5, 0.5508], ["C", 0.8333, 0.8333, 0.5508], ["C", 0.6667, 1.0, 0.5508], ["C", 0.8333, 0.3333, 0.5508], ["C", 0.0, 0.6667, 0.5508], ["C", 0.0, 0.1667, 0.5508], ["Si", 0.1667, 0.5, 0.5078], ["Si", 0.3333, 0.8333, 0.5078], ["Si", 0.1667, 1.0, 0.5078], ["Si", 0.3333, 0.3333, 0.5078], ["Si", 0.5, 0.6667, 0.5078], ["Si", 0.5, 0.1667, 0.5078], ["Si", 0.6667, 0.5, 0.5078], ["Si", 0.8333, 0.8333, 0.5078], ["Si", 0.6667, 1.0, 0.5078], ["Si", 0.8333, 0.3333, 0.5078], ["Si", 0.0, 0.6667, 0.5078], ["Si", 0.0, 0.1667, 0.5078], ["C", 0.1667, 0.6667, 0.4935], ["C", 0.3333, 0.0, 0.4935], ["C", 0.1667, 0.1667, 0.4935], ["C", 0.3333, 0.5, 0.4935], ["C", 0.5, 0.8333, 0.4935], ["C", 0.5, 0.3333, 0.4935], ["C", 0.6667, 0.6667, 0.4935], ["C", 0.8333, 0.0, 0.4935], ["C", 0.6667, 0.1667, 0.4935], ["C", 0.8333, 0.5, 0.4935], ["C", 0.0, 0.8333, 0.4935], ["C", 0.0, 0.3333, 0.4935], ["Si", 0.1667, 0.6667, 0.4507], ["Si", 0.3333, 0.0, 0.4507], ["Si", 0.1667, 0.1667, 0.4507], ["Si", 0.3333, 0.5, 0.4507], ["Si", 0.5, 0.8333, 0.4507], ["Si", 0.5, 0.3333, 0.4507], ["Si", 0.6667, 0.6667, 0.4507], ["Si", 0.8333, 0.0, 0.4507], ["Si", 0.6667, 0.1667, 0.4507], ["Si", 0.8333, 0.5, 0.4507], ["Si", 0.0, 0.8333, 0.4507], ["Si", 0.0, 0.3333, 0.4507], ["C", 1.0, 0.5, 0.4365], ["C", 0.1667, 0.8333, 0.4365], ["C", 0.0, 0.0, 0.4365], ["C", 0.1667, 0.3333, 0.4365], ["C", 0.3333, 0.6667, 0.4365], ["C", 0.3333, 0.1667, 0.4365], ["C", 0.5, 0.5, 0.4365], ["C", 0.6667, 0.8333, 0.4365], ["C", 0.5, 1.0, 0.4365], ["C", 0.6667, 0.3333, 0.4365], ["C", 0.8333, 0.6667, 0.4365], ["C", 0.8333, 0.1667, 0.4365], ["Si", 1.0, 0.5, 0.3935], ["Si", 0.1667, 0.8333, 0.3935], ["Si", 0.0, 0.0, 0.3935], ["Si", 0.1667, 0.3333, 0.3935], ["Si", 0.3333, 0.6667, 0.3935], ["Si", 0.3333, 0.1667, 0.3935], ["Si", 0.5, 0.5, 0.3935], ["Si", 0.6667, 0.8333, 0.3935], ["Si", 0.5, 1.0, 0.3935], ["Si", 0.6667, 0.3333, 0.3935], ["Si", 0.8333, 0.6667, 0.3935], ["Si", 0.8333, 0.1667, 0.3935], ["C", 0.1667, 0.6667, 0.3792], ["C", 0.3333, 0.0, 0.3792], ["C", 0.1667, 0.1667, 0.3792], ["C", 0.3333, 0.5, 0.3792], ["C", 0.5, 0.8333, 0.3792], ["C", 0.5, 0.3333, 0.3792], ["C", 0.6667, 0.6667, 0.3792], ["C", 0.8333, 0.0, 0.3792], ["C", 0.6667, 0.1667, 0.3792], ["C", 0.8333, 0.5, 0.3792], ["C", 0.0, 0.8333, 0.3792], ["C", 0.0, 0.3333, 0.3792], ["H", 0.1667, 0.6667, 0.3549], ["H", 0.3333, 0.0, 0.3549], ["H", 0.1667, 0.1667, 0.3549], ["H", 0.3333, 0.5, 0.3549], ["H", 0.5, 0.8333, 0.3549], ["H", 0.5, 0.3333, 0.3549], ["H", 0.6667, 0.6667, 0.3549], ["H", 0.8333, 0.0, 0.3549], ["H", 0.6667, 0.1667, 0.3549], ["H", 0.8333, 0.5, 0.3549], ["H", 0.0, 0.8333, 0.3549], ["H", 0.0, 0.3333, 0.3549], ["Si", 0.0008, 0.5032, 0.0008], ["Si", 0.1652, 0.8324, 0.9988], ["Si", 0.0093, 0.0052, 0.0005], ["Si", 0.1644, 0.3355, 0.0008], ["Si", 0.3353, 0.6691, 0.001], ["Si", 0.3406, 0.1769, 0.9987], ["Si", 0.4999, 0.5006, 0.9998], ["Si", 0.6664, 0.8372, 0.9999], ["Si", 0.4991, 0.0021, 0.9999], ["Si", 0.6702, 0.3353, 0.0014], ["Si", 0.8327, 0.6681, 0.9999], ["Si", 0.8349, 0.168, 0.0002], ["C", 0.1686, 0.6692, 0.0141], ["C", 0.3315, 0.0031, 0.0127], ["C", 0.1726, 0.1732, 0.0144], ["C", 0.3341, 0.5015, 0.0142], ["C", 0.5004, 0.836, 0.0147], ["C", 0.5041, 0.338, 0.0147], ["C", 0.6659, 0.6689, 0.0132], ["C", 0.8368, 0.0017, 0.0136], ["C", 0.6675, 0.1666, 0.0142], ["C", 0.8351, 0.5035, 0.0149], ["C", 0.0008, 0.8335, 0.0141], ["C", 0.9987, 0.3353, 0.0147], ["Si", 0.167, 0.6675, 0.0572], ["Si", 0.3325, 0.0005, 0.0565], ["Si", 0.1681, 0.1678, 0.0571], ["Si", 0.3336, 0.5001, 0.0573], ["Si", 0.5001, 0.8339, 0.0573], ["Si", 0.5003, 0.334, 0.0573], ["Si", 0.6664, 0.6669, 0.0568], ["Si", 0.8339, 0.0002, 0.0569], ["Si", 0.6667, 0.1663, 0.0572], ["Si", 0.8337, 0.5008, 0.0574], ["Si", 0.0003, 0.8332, 0.057], ["Si", 0.9995, 0.3335, 0.0574], ["C", 0.1667, 0.5, 0.0713], ["C", 0.3333, 0.8333, 0.0713], ["C", 0.1667, 1.0, 0.0713], ["C", 0.3333, 0.3333, 0.0713], ["C", 0.5, 0.6667, 0.0713], ["C", 0.5, 0.1667, 0.0713], ["C", 0.6667, 0.5, 0.0713], ["C", 0.8333, 0.8333, 0.0713], ["C", 0.6667, 1.0, 0.0713], ["C", 0.8333, 0.3333, 0.0713], ["C", 0.0, 0.6667, 0.0713], ["C", 0.0, 0.1667, 0.0713], ["Si", 0.1667, 0.5, 0.1143], ["Si", 0.3333, 0.8333, 0.1143], ["Si", 0.1667, 1.0, 0.1143], ["Si", 0.3333, 0.3333, 0.1143], ["Si", 0.5, 0.6667, 0.1143], ["Si", 0.5, 0.1667, 0.1143], ["Si", 0.6667, 0.5, 0.1143], ["Si", 0.8333, 0.8333, 0.1143], ["Si", 0.6667, 1.0, 0.1143], ["Si", 0.8333, 0.3333, 0.1143], ["Si", 0.0, 0.6667, 0.1143], ["Si", 0.0, 0.1667, 0.1143], ["C", 0.1667, 0.6667, 0.1286], ["C", 0.3333, 0.0, 0.1286], ["C", 0.1667, 0.1667, 0.1286], ["C", 0.3333, 0.5, 0.1286], ["C", 0.5, 0.8333, 0.1286], ["C", 0.5, 0.3333, 0.1286], ["C", 0.6667, 0.6667, 0.1286], ["C", 0.8333, 0.0, 0.1286], ["C", 0.6667, 0.1667, 0.1286], ["C", 0.8333, 0.5, 0.1286], ["C", 0.0, 0.8333, 0.1286], ["C", 0.0, 0.3333, 0.1286], ["Si", 0.1667, 0.6667, 0.1715], ["Si", 0.3333, 0.0, 0.1715], ["Si", 0.1667, 0.1667, 0.1715], ["Si", 0.3333, 0.5, 0.1715], ["Si", 0.5, 0.8333, 0.1715], ["Si", 0.5, 0.3333, 0.1715], ["Si", 0.6667, 0.6667, 0.1715], ["Si", 0.8333, 0.0, 0.1715], ["Si", 0.6667, 0.1667, 0.1715], ["Si", 0.8333, 0.5, 0.1715], ["Si", 0.0, 0.8333, 0.1715], ["Si", 0.0, 0.3333, 0.1715], ["C", 1.0, 0.5, 0.1857], ["C", 0.1667, 0.8333, 0.1857], ["C", 0.0, 0.0, 0.1857], ["C", 0.1667, 0.3333, 0.1857], ["C", 0.3333, 0.6667, 0.1857], ["C", 0.3333, 0.1667, 0.1857], ["C", 0.5, 0.5, 0.1857], ["C", 0.6667, 0.8333, 0.1857], ["C", 0.5, 1.0, 0.1857], ["C", 0.6667, 0.3333, 0.1857], ["C", 0.8333, 0.6667, 0.1857], ["C", 0.8333, 0.1667, 0.1857], ["Si", 1.0, 0.5, 0.2287], ["Si", 0.1667, 0.8333, 0.2287], ["Si", 0.0, 0.0, 0.2287], ["Si", 0.1667, 0.3333, 0.2287], ["Si", 0.3333, 0.6667, 0.2287], ["Si", 0.3333, 0.1667, 0.2287], ["Si", 0.5, 0.5, 0.2287], ["Si", 0.6667, 0.8333, 0.2287], ["Si", 0.5, 1.0, 0.2287], ["Si", 0.6667, 0.3333, 0.2287], ["Si", 0.8333, 0.6667, 0.2287], ["Si", 0.8333, 0.1667, 0.2287], ["C", 0.1667, 0.6667, 0.243], ["C", 0.3333, 0.0, 0.243], ["C", 0.1667, 0.1667, 0.243], ["C", 0.3333, 0.5, 0.243], ["C", 0.5, 0.8333, 0.243], ["C", 0.5, 0.3333, 0.243], ["C", 0.6667, 0.6667, 0.243], ["C", 0.8333, 0.0, 0.243], ["C", 0.6667, 0.1667, 0.243], ["C", 0.8333, 0.5, 0.243], ["C", 0.0, 0.8333, 0.243], ["C", 0.0, 0.3333, 0.243], ["H", 0.1667, 0.6667, 0.2673], ["H", 0.3333, 0.0, 0.2673], ["H", 0.1667, 0.1667, 0.2673], ["H", 0.3333, 0.5, 0.2673], ["H", 0.5, 0.8333, 0.2673], ["H", 0.5, 0.3333, 0.2673], ["H", 0.6667, 0.6667, 0.2673], ["H", 0.8333, 0.0, 0.2673], ["H", 0.6667, 0.1667, 0.2673], ["H", 0.8333, 0.5, 0.2673], ["H", 0.0, 0.8333, 0.2673], ["H", 0.0, 0.3333, 0.2673], ["Zr", 0.6518, 0.6655, 0.6885], ["O", 0.4137, 0.7842, 0.8042], ["O", 0.9371, 0.7061, 0.8192], ["O", 0.9784, 0.3813, 0.7361], ["O", 0.489, 0.4901, 0.9615], ["Zr", 0.7835, 0.8867, 0.7488], ["O", 0.8605, 0.0603, 0.7153], ["O", 0.3027, 0.5698, 0.7437], ["La", 0.257, 0.0257, 0.9244], ["Zr", 0.6639, 0.0021, 0.6885], ["O", 0.332, 0.668, 0.6598], ["Zr", 0.0444, 0.1423, 0.8051], ["La", 0.4011, 0.8245, 0.7558], ["O", 0.5002, 0.2162, 0.9032], ["O", 0.6654, 0.8345, 0.659], ["O", 0.6745, 0.3362, 0.9646], ["Zr", 0.9767, 0.6758, 0.9321], ["O", 0.601, 0.0964, 0.7205], ["Zr", 0.1444, 0.3632, 0.8732], ["O", 0.8946, 0.0097, 0.8339], ["La", 0.4884, 0.2529, 0.6948], ["Zr", 0.2299, 0.0931, 0.7581], ["O", 0.8303, 0.6641, 0.9624], ["O", 0.2198, 0.0257, 0.8714], ["Zr", 0.313, 0.4901, 0.9349], ["La", 0.9821, 0.7025, 0.7645], ["O", 0.2328, 0.9093, 0.7552], ["O", 0.4959, 0.4624, 0.8275], ["O", 0.6642, 0.3328, 0.66], ["O", 0.7126, 0.4154, 0.8432], ["Zr", 0.4907, 0.8424, 0.9338], ["O", 0.8099, 0.6615, 0.6583], ["O", 0.6593, 0.8467, 0.9626], ["O", 0.3437, 0.6682, 0.9632], ["La", 0.467, 0.4749, 0.763], ["O", 0.6909, 0.7228, 0.8494], ["O", 0.9862, 0.8549, 0.9131], ["Zr", 0.7179, 0.5701, 0.8153], ["La", 0.3758, 0.2021, 0.8412], ["O", 0.2031, 0.0718, 0.8051], ["O", 0.7485, 0.481, 0.7774], ["Zr", 0.5871, 0.0923, 0.8871], ["O", 0.3211, 0.1716, 0.659], ["O", 0.6375, 0.5299, 0.8992], ["O", 0.5623, 0.4979, 0.7168], ["Zr", 0.9982, 0.7314, 0.6833], ["O", 0.9925, 0.9757, 0.659], ["O", 0.4689, 0.666, 0.9099], ["O", 0.4381, 0.2413, 0.7548], ["O", 0.6598, 0.9642, 0.9047], ["O", 0.5088, 0.5127, 0.6593], ["O", 0.8384, 0.4673, 0.9187], ["O", 0.1748, 0.2521, 0.8411], ["O", 0.3651, 0.2019, 0.9617], ["Zr", 0.0355, 0.1337, 0.6872], ["O", 0.6836, 0.9824, 0.7719], ["O", 0.1575, 0.3469, 0.9637], ["O", 0.1792, 0.1435, 0.7162], ["O", 0.5534, 0.0562, 0.8442], ["O", 0.6052, 0.8058, 0.7168], ["La", 0.9828, 0.8683, 0.8589], ["Zr", 0.8682, 0.4582, 0.8715], ["O", 0.3933, 0.9157, 0.905], ["O", 0.0179, 0.6682, 0.8816], ["O", 0.5177, 0.0061, 0.66], ["La", 0.6473, 0.9034, 0.8238], ["O", 0.034, 0.0155, 0.9643], ["O", 0.0115, 0.2127, 0.9059], ["O", 0.491, 0.9922, 0.9631], ["La", 0.1705, 0.5292, 0.6936], ["La", 0.8663, 0.9791, 0.9293], ["O", 0.1514, 0.8146, 0.9609], ["O", 0.9994, 0.5461, 0.6604], ["O", 0.141, 0.4903, 0.9129], ["O", 0.6936, 0.7158, 0.7797], ["O", 0.2129, 0.3048, 0.7748], ["Zr", 0.9417, 0.3374, 0.9316], ["O", 0.8569, 0.7665, 0.7156], ["O", 0.8441, 0.1735, 0.9625], ["O", 0.7986, 0.2569, 0.892], ["Zr", 0.5113, 0.5716, 0.8715], ["O", 0.1231, 0.6094, 0.7883], ["O", 0.9854, 0.9874, 0.7678], ["Zr", 0.577, 0.385, 0.9323], ["O", 0.8372, 0.148, 0.661], ["O", 0.1453, 0.3225, 0.6618], ["La", 0.7529, 0.2365, 0.7599], ["O", 0.9457, 0.2589, 0.7919], ["O", 0.031, 0.4449, 0.851], ["La", 0.2167, 0.6918, 0.839], ["O", 0.0759, 0.6729, 0.717], ["O", 0.1703, 0.8474, 0.6589], ["O", 0.0006, 0.5083, 0.9636], ["O", 0.3205, 0.5674, 0.8569], ["Zr", 0.1169, 0.4348, 0.7694], ["O", 0.3338, 0.3809, 0.8981]]}, "structure_after_r2scan": {"lattice_angstrom": [[9.228, 5.328, 0.0], [-9.228, 5.328, 0.0], [0.0, 0.0, 44.046]], "sites_fractional": [["Si", 0.9968, 0.5069, 0.6224], ["Si", 0.1693, 0.8365, 0.6211], ["Si", 0.9953, 0.9919, 0.6202], ["Si", 0.1624, 0.33, 0.6229], ["Si", 0.3313, 0.6663, 0.623], ["Si", 0.3281, 0.167, 0.6227], ["Si", 0.4968, 0.5003, 0.6217], ["Si", 0.6648, 0.8318, 0.621], ["Si", 0.5034, 0.0008, 0.6238], ["Si", 0.6632, 0.3316, 0.623], ["Si", 0.8251, 0.6621, 0.6195], ["Si", 0.8325, 0.1662, 0.6223], ["C", 0.1665, 0.6682, 0.6077], ["C", 0.3364, 0.0031, 0.6088], ["C", 0.161, 0.1639, 0.6078], ["C", 0.3285, 0.4973, 0.6086], ["C", 0.4983, 0.8327, 0.6084], ["C", 0.4967, 0.3327, 0.6083], ["C", 0.6627, 0.6661, 0.6065], ["C", 0.8319, 0.999, 0.6075], ["C", 0.6668, 0.1667, 0.6083], ["C", 0.8287, 0.4977, 0.6075], ["C", 0.9974, 0.8282, 0.6069], ["C", 0.9986, 0.3367, 0.6096], ["Si", 0.1668, 0.6668, 0.5651], ["Si", 0.3348, 0.0008, 0.5655], ["Si", 0.1659, 0.1666, 0.565], ["Si", 0.3321, 0.4991, 0.5654], ["Si", 0.4994, 0.8333, 0.5654], ["Si", 0.4993, 0.333, 0.5654], ["Si", 0.6657, 0.6665, 0.5643], ["Si", 0.8328, 0.9998, 0.5648], ["Si", 0.6664, 0.1665, 0.5655], ["Si", 0.8324, 0.4991, 0.5648], ["Si", 0.9995, 0.8321, 0.5644], ["Si", 0.9998, 0.3343, 0.5656], ["C", 0.1667, 0.5, 0.5508], ["C", 0.3333, 0.8333, 0.5508], ["C", 0.1667, 1.0, 0.5508], ["C", 0.3333, 0.3333, 0.5508], ["C", 0.5, 0.6667, 0.5508], ["C", 0.5, 0.1667, 0.5508], ["C", 0.6667, 0.5, 0.5508], ["C", 0.8333, 0.8333, 0.5508], ["C", 0.6667, 1.0, 0.5508], ["C", 0.8333, 0.3333, 0.5508], ["C", 0.0, 0.6667, 0.5508], ["C", 0.0, 0.1667, 0.5508], ["Si", 0.1667, 0.5, 0.5078], ["Si", 0.3333, 0.8333, 0.5078], ["Si", 0.1667, 1.0, 0.5078], ["Si", 0.3333, 0.3333, 0.5078], ["Si", 0.5, 0.6667, 0.5078], ["Si", 0.5, 0.1667, 0.5078], ["Si", 0.6667, 0.5, 0.5078], ["Si", 0.8333, 0.8333, 0.5078], ["Si", 0.6667, 1.0, 0.5078], ["Si", 0.8333, 0.3333, 0.5078], ["Si", 0.0, 0.6667, 0.5078], ["Si", 0.0, 0.1667, 0.5078], ["C", 0.1667, 0.6667, 0.4935], ["C", 0.3333, 0.0, 0.4935], ["C", 0.1667, 0.1667, 0.4935], ["C", 0.3333, 0.5, 0.4935], ["C", 0.5, 0.8333, 0.4935], ["C", 0.5, 0.3333, 0.4935], ["C", 0.6667, 0.6667, 0.4935], ["C", 0.8333, 0.0, 0.4935], ["C", 0.6667, 0.1667, 0.4935], ["C", 0.8333, 0.5, 0.4935], ["C", 0.0, 0.8333, 0.4935], ["C", 0.0, 0.3333, 0.4935], ["Si", 0.1667, 0.6667, 0.4507], ["Si", 0.3333, 0.0, 0.4507], ["Si", 0.1667, 0.1667, 0.4507], ["Si", 0.3333, 0.5, 0.4507], ["Si", 0.5, 0.8333, 0.4507], ["Si", 0.5, 0.3333, 0.4507], ["Si", 0.6667, 0.6667, 0.4507], ["Si", 0.8333, 0.0, 0.4507], ["Si", 0.6667, 0.1667, 0.4507], ["Si", 0.8333, 0.5, 0.4507], ["Si", 0.0, 0.8333, 0.4507], ["Si", 0.0, 0.3333, 0.4507], ["C", 1.0, 0.5, 0.4365], ["C", 0.1667, 0.8333, 0.4365], ["C", 0.0, 0.0, 0.4365], ["C", 0.1667, 0.3333, 0.4365], ["C", 0.3333, 0.6667, 0.4365], ["C", 0.3333, 0.1667, 0.4365], ["C", 0.5, 0.5, 0.4365], ["C", 0.6667, 0.8333, 0.4365], ["C", 0.5, 1.0, 0.4365], ["C", 0.6667, 0.3333, 0.4365], ["C", 0.8333, 0.6667, 0.4365], ["C", 0.8333, 0.1667, 0.4365], ["Si", 1.0, 0.5, 0.3935], ["Si", 0.1667, 0.8333, 0.3935], ["Si", 0.0, 0.0, 0.3935], ["Si", 0.1667, 0.3333, 0.3935], ["Si", 0.3333, 0.6667, 0.3935], ["Si", 0.3333, 0.1667, 0.3935], ["Si", 0.5, 0.5, 0.3935], ["Si", 0.6667, 0.8333, 0.3935], ["Si", 0.5, 1.0, 0.3935], ["Si", 0.6667, 0.3333, 0.3935], ["Si", 0.8333, 0.6667, 0.3935], ["Si", 0.8333, 0.1667, 0.3935], ["C", 0.1667, 0.6667, 0.3792], ["C", 0.3333, 0.0, 0.3792], ["C", 0.1667, 0.1667, 0.3792], ["C", 0.3333, 0.5, 0.3792], ["C", 0.5, 0.8333, 0.3792], ["C", 0.5, 0.3333, 0.3792], ["C", 0.6667, 0.6667, 0.3792], ["C", 0.8333, 0.0, 0.3792], ["C", 0.6667, 0.1667, 0.3792], ["C", 0.8333, 0.5, 0.3792], ["C", 0.0, 0.8333, 0.3792], ["C", 0.0, 0.3333, 0.3792], ["H", 0.1667, 0.6667, 0.3549], ["H", 0.3333, 0.0, 0.3549], ["H", 0.1667, 0.1667, 0.3549], ["H", 0.3333, 0.5, 0.3549], ["H", 0.5, 0.8333, 0.3549], ["H", 0.5, 0.3333, 0.3549], ["H", 0.6667, 0.6667, 0.3549], ["H", 0.8333, 0.0, 0.3549], ["H", 0.6667, 0.1667, 0.3549], ["H", 0.8333, 0.5, 0.3549], ["H", 0.0, 0.8333, 0.3549], ["H", 0.0, 0.3333, 0.3549], ["Si", 0.0018, 0.4995, 0.0015], ["Si", 0.1654, 0.8291, 0.9999], ["Si", 0.0089, 0.0018, 0.0006], ["Si", 0.1644, 0.3334, 0.0008], ["Si", 0.3371, 0.6674, 0.001], ["Si", 0.3391, 0.1717, 0.9984], ["Si", 0.5009, 0.4978, 0.0007], ["Si", 0.6699, 0.8363, 0.0001], ["Si", 0.4992, 0.999, 0.999], ["Si", 0.6709, 0.3349, 0.0], ["Si", 0.832, 0.667, 0.0016], ["Si", 0.8362, 0.1659, 0.9992], ["C", 0.1699, 0.6663, 0.0145], ["C", 0.3324, 0.0002, 0.0127], ["C", 0.1725, 0.1708, 0.014], ["C", 0.3344, 0.4994, 0.0144], ["C", 0.5023, 0.8349, 0.0144], ["C", 0.5039, 0.3339, 0.0145], ["C", 0.6654, 0.6671, 0.0142], ["C", 0.8382, 0.0009, 0.0138], ["C", 0.668, 0.1656, 0.013], ["C", 0.8353, 0.5011, 0.0148], ["C", 0.0014, 0.8319, 0.0149], ["C", 0.999, 0.3322, 0.015], ["Si", 0.1673, 0.6668, 0.0573], ["Si", 0.3328, 0.0001, 0.0565], ["Si", 0.1681, 0.1676, 0.0569], ["Si", 0.3334, 0.4997, 0.0573], ["Si", 0.5004, 0.8337, 0.0571], ["Si", 0.5004, 0.3331, 0.0571], ["Si", 0.6661, 0.6667, 0.0572], ["Si", 0.8342, 0.0003, 0.0569], ["Si", 0.6668, 0.1662, 0.0565], ["Si", 0.8334, 0.4999, 0.0574], ["Si", 0.0004, 0.833, 0.0573], ["Si", 0.9994, 0.3326, 0.0574], ["C", 0.1667, 0.5, 0.0713], ["C", 0.3333, 0.8333, 0.0713], ["C", 0.1667, 1.0, 0.0713], ["C", 0.3333, 0.3333, 0.0713], ["C", 0.5, 0.6667, 0.0713], ["C", 0.5, 0.1667, 0.0713], ["C", 0.6667, 0.5, 0.0713], ["C", 0.8333, 0.8333, 0.0713], ["C", 0.6667, 1.0, 0.0713], ["C", 0.8333, 0.3333, 0.0713], ["C", 0.0, 0.6667, 0.0713], ["C", 0.0, 0.1667, 0.0713], ["Si", 0.1667, 0.5, 0.1143], ["Si", 0.3333, 0.8333, 0.1143], ["Si", 0.1667, 1.0, 0.1143], ["Si", 0.3333, 0.3333, 0.1143], ["Si", 0.5, 0.6667, 0.1143], ["Si", 0.5, 0.1667, 0.1143], ["Si", 0.6667, 0.5, 0.1143], ["Si", 0.8333, 0.8333, 0.1143], ["Si", 0.6667, 1.0, 0.1143], ["Si", 0.8333, 0.3333, 0.1143], ["Si", 0.0, 0.6667, 0.1143], ["Si", 0.0, 0.1667, 0.1143], ["C", 0.1667, 0.6667, 0.1286], ["C", 0.3333, 0.0, 0.1286], ["C", 0.1667, 0.1667, 0.1286], ["C", 0.3333, 0.5, 0.1286], ["C", 0.5, 0.8333, 0.1286], ["C", 0.5, 0.3333, 0.1286], ["C", 0.6667, 0.6667, 0.1286], ["C", 0.8333, 0.0, 0.1286], ["C", 0.6667, 0.1667, 0.1286], ["C", 0.8333, 0.5, 0.1286], ["C", 0.0, 0.8333, 0.1286], ["C", 0.0, 0.3333, 0.1286], ["Si", 0.1667, 0.6667, 0.1715], ["Si", 0.3333, 0.0, 0.1715], ["Si", 0.1667, 0.1667, 0.1715], ["Si", 0.3333, 0.5, 0.1715], ["Si", 0.5, 0.8333, 0.1715], ["Si", 0.5, 0.3333, 0.1715], ["Si", 0.6667, 0.6667, 0.1715], ["Si", 0.8333, 0.0, 0.1715], ["Si", 0.6667, 0.1667, 0.1715], ["Si", 0.8333, 0.5, 0.1715], ["Si", 0.0, 0.8333, 0.1715], ["Si", 0.0, 0.3333, 0.1715], ["C", 1.0, 0.5, 0.1857], ["C", 0.1667, 0.8333, 0.1857], ["C", 0.0, 0.0, 0.1857], ["C", 0.1667, 0.3333, 0.1857], ["C", 0.3333, 0.6667, 0.1857], ["C", 0.3333, 0.1667, 0.1857], ["C", 0.5, 0.5, 0.1857], ["C", 0.6667, 0.8333, 0.1857], ["C", 0.5, 1.0, 0.1857], ["C", 0.6667, 0.3333, 0.1857], ["C", 0.8333, 0.6667, 0.1857], ["C", 0.8333, 0.1667, 0.1857], ["Si", 1.0, 0.5, 0.2287], ["Si", 0.1667, 0.8333, 0.2287], ["Si", 0.0, 0.0, 0.2287], ["Si", 0.1667, 0.3333, 0.2287], ["Si", 0.3333, 0.6667, 0.2287], ["Si", 0.3333, 0.1667, 0.2287], ["Si", 0.5, 0.5, 0.2287], ["Si", 0.6667, 0.8333, 0.2287], ["Si", 0.5, 1.0, 0.2287], ["Si", 0.6667, 0.3333, 0.2287], ["Si", 0.8333, 0.6667, 0.2287], ["Si", 0.8333, 0.1667, 0.2287], ["C", 0.1667, 0.6667, 0.243], ["C", 0.3333, 0.0, 0.243], ["C", 0.1667, 0.1667, 0.243], ["C", 0.3333, 0.5, 0.243], ["C", 0.5, 0.8333, 0.243], ["C", 0.5, 0.3333, 0.243], ["C", 0.6667, 0.6667, 0.243], ["C", 0.8333, 0.0, 0.243], ["C", 0.6667, 0.1667, 0.243], ["C", 0.8333, 0.5, 0.243], ["C", 0.0, 0.8333, 0.243], ["C", 0.0, 0.3333, 0.243], ["H", 0.1667, 0.6667, 0.2673], ["H", 0.3333, 0.0, 0.2673], ["H", 0.1667, 0.1667, 0.2673], ["H", 0.3333, 0.5, 0.2673], ["H", 0.5, 0.8333, 0.2673], ["H", 0.5, 0.3333, 0.2673], ["H", 0.6667, 0.6667, 0.2673], ["H", 0.8333, 0.0, 0.2673], ["H", 0.6667, 0.1667, 0.2673], ["H", 0.8333, 0.5, 0.2673], ["H", 0.0, 0.8333, 0.2673], ["H", 0.0, 0.3333, 0.2673], ["Zr", 0.6535, 0.6512, 0.6879], ["O", 0.4439, 0.7719, 0.8032], ["O", 0.9418, 0.708, 0.811], ["O", 0.9816, 0.3953, 0.7398], ["O", 0.4908, 0.4844, 0.963], ["Zr", 0.8089, 0.8761, 0.7478], ["O", 0.8964, 0.0501, 0.7115], ["O", 0.3108, 0.5475, 0.7407], ["La", 0.2713, 0.0003, 0.9237], ["Zr", 0.6921, 0.002, 0.6876], ["O", 0.3247, 0.6617, 0.6598], ["Zr", 0.0709, 0.1319, 0.8046], ["La", 0.4326, 0.8066, 0.7543], ["O", 0.5093, 0.1989, 0.9016], ["O", 0.6704, 0.8305, 0.6587], ["O", 0.6756, 0.3442, 0.9628], ["Zr", 0.9681, 0.6622, 0.9376], ["O", 0.6251, 0.0902, 0.7204], ["Zr", 0.1734, 0.34, 0.8745], ["O", 0.9193, 0.9979, 0.8327], ["La", 0.4901, 0.2091, 0.6945], ["Zr", 0.2516, 0.0611, 0.7599], ["O", 0.8252, 0.6656, 0.9643], ["O", 0.2405, 0.0143, 0.872], ["Zr", 0.3262, 0.4897, 0.9364], ["La", 0.9984, 0.6616, 0.7627], ["O", 0.258, 0.8817, 0.7567], ["O", 0.5209, 0.4418, 0.8332], ["O", 0.6578, 0.3291, 0.6597], ["O", 0.7544, 0.4129, 0.8392], ["Zr", 0.5066, 0.8363, 0.9339], ["O", 0.8109, 0.6569, 0.6574], ["O", 0.6716, 0.8467, 0.9629], ["O", 0.3497, 0.6669, 0.9631], ["La", 0.4884, 0.4518, 0.7602], ["O", 0.7131, 0.7119, 0.8499], ["O", 0.9996, 0.828, 0.9105], ["Zr", 0.7327, 0.5619, 0.8141], ["La", 0.4037, 0.1838, 0.8415], ["O", 0.2215, 0.0492, 0.806], ["O", 0.7464, 0.4612, 0.7759], ["Zr", 0.6088, 0.0857, 0.8867], ["O", 0.3087, 0.1669, 0.6595], ["O", 0.6605, 0.5182, 0.9034], ["O", 0.569, 0.471, 0.7135], ["Zr", 0.9993, 0.7173, 0.6824], ["O", 0.9925, 0.969, 0.6576], ["O", 0.4874, 0.6586, 0.9115], ["O", 0.4612, 0.2126, 0.7563], ["O", 0.6761, 0.9535, 0.9043], ["O", 0.5051, 0.5188, 0.6584], ["O", 0.9109, 0.4887, 0.9127], ["O", 0.2022, 0.2344, 0.8411], ["O", 0.3605, 0.1882, 0.961], ["Zr", 0.0866, 0.1256, 0.6864], ["O", 0.7062, 0.9718, 0.7706], ["O", 0.157, 0.3458, 0.9635], ["O", 0.215, 0.1116, 0.7165], ["O", 0.5767, 0.0522, 0.8435], ["O", 0.6255, 0.7989, 0.7166], ["La", 0.0122, 0.854, 0.855], ["Zr", 0.9087, 0.4459, 0.8671], ["O", 0.4105, 0.9021, 0.9032], ["O", 0.0544, 0.6582, 0.8638], ["O", 0.5255, 0.0069, 0.6612], ["La", 0.6748, 0.8953, 0.8224], ["O", 0.032, 0.0044, 0.9644], ["O", 0.0277, 0.1975, 0.906], ["O", 0.4886, 0.9845, 0.9619], ["La", 0.1671, 0.5146, 0.6931], ["La", 0.8792, 0.9628, 0.9273], ["O", 0.1512, 0.8071, 0.9623], ["O", 0.9969, 0.5363, 0.6596], ["O", 0.1636, 0.4778, 0.9108], ["O", 0.6956, 0.7009, 0.7782], ["O", 0.2363, 0.2933, 0.7745], ["Zr", 0.9645, 0.334, 0.931], ["O", 0.8635, 0.7464, 0.7156], ["O", 0.8492, 0.1712, 0.9617], ["O", 0.8145, 0.249, 0.893], ["Zr", 0.5412, 0.5613, 0.8737], ["O", 0.1436, 0.5859, 0.7903], ["O", 0.0102, 0.979, 0.7667], ["Zr", 0.5484, 0.3588, 0.932], ["O", 0.8357, 0.1531, 0.6595], ["O", 0.1493, 0.3138, 0.6614], ["La", 0.7584, 0.2296, 0.7624], ["O", 0.9644, 0.2389, 0.7901], ["O", 0.0594, 0.4079, 0.8495], ["La", 0.2525, 0.6711, 0.8392], ["O", 0.0957, 0.6716, 0.7142], ["O", 0.1676, 0.8442, 0.6583], ["O", 0.0005, 0.5004, 0.9643], ["O", 0.3494, 0.5431, 0.859], ["Zr", 0.1327, 0.4175, 0.7691], ["O", 0.3624, 0.3681, 0.9037]]}, "definitions": "The barrier for holes is the channel's valence edge less the insulator's, and that for electrons is the insulator's conduction edge less the channel's. By our own rule, the glass's valence edge passes over one filled level for every 20 anions, which in oxides usually puts it 0.2 to 0.7 eV under the highest, and with nitrogen can put it further. Its conduction edge passes over up to as many empty levels that are spread over fewer than ten atoms.", "run_times": ["r²SCAN and HSE06 on the channel's crystal (8 atoms): 8 s on 16 vCPUs (Intel Xeon).", "melt, quench and vibrations of the glass with PET-MAD, 6 runs (98 atoms): 708 to 824 s each on 4 vCPUs (Intel Xeon).", "r²SCAN relaxation of the glass in the DFT code, 6 runs (98 atoms): 171 to 575 s each on 16 vCPUs (AMD EPYC, Intel Xeon).", "levels of the glass in the DFT code, once with HSE06 and twice with dielectric-dependent PBE0, 6 runs (98 atoms): 228 to 655 s each on 16 vCPUs (AMD EPYC, Intel Xeon).", "melt and quench of the insulator on the channel with PET-MAD, 10 runs (264 atoms): 889 to 1,684 s each on 16 vCPUs (AMD EPYC, Intel Xeon).", "r²SCAN relaxation of the stack in the DFT code, 10 runs (360 atoms): 170 to 428 s each on 16 vCPUs (AMD EPYC, Intel Xeon)."]}